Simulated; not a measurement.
{"formula": "MgCoBr4", "space_group": "C2/m", "property": "magnetic ordering temperature, exchange couplings and magnons", "method": {"name": "r²SCAN+U+rVV10 (U = 2.3 eV on Co) fit to collinear orders' energies, with a classical Monte Carlo", "program": "The DFT code and UppASD 6.0.2", "known_error": "On oxides and fluorides with a U it was mostly too low, and came within a quarter of the measured ordering temperature for 7 of 9 in our first test but only 1 of 11 in a second, where it gave 0.1 to 2 times the measured one, and it was far too high for a ferromagnetic iodide."}, "notes": ["The couplings are from the energies of collinear orders, with the relaxed crystal held. 16 runs were made, in cells of up to 24 atoms. The k-meshes have 16 to 36 points.", "The Curie–Weiss temperature is much rougher than an ordering temperature, and can have the wrong sign where couplings compete.", "A coupling's neighbours are the number of such pairs that an atom of its first site has, on average.", "With the same couplings, quantum spins S would have mean-field and Curie–Weiss temperatures (S + 1)/S times as large as these classical ones.", "With a U the couplings and magnons may still be too strong. Classical spins order too low, which can hide that in the temperature.", "The remaining notes are on the crystal's structure and ground state.", "In our tests on five chlorides and bromides, the gap in r²SCAN with a U was up to 1.5 eV too narrow.", "r²SCAN+U+rVV10 can choose the wrong magnetic order, or give one to a crystal that really has none."], "caution": "Some of these results are doubtful; see the notes after them.", "values": {"neel_temperature_K": 2.9, "mean_field_temperature_K": 10, "curie_weiss_temperature_K": -4.6, "model_keeps_the_order": true, "magnon_bandwidth_meV": null, "mean_spins_with_what_they_induce_μB": {"Co": 3.0}, "chief_couplings": [{"pair": "Co–Co", "distance_Å": 3.79, "neighbours": 2, "spins": "parallel", "J_meV": 0.9}, {"pair": "Co–Co", "distance_Å": 7.57, "neighbours": 2, "spins": "parallel", "J_meV": -0.55}, {"pair": "Co–Co", "distance_Å": 7.57, "neighbours": 4, "spins": "opposed", "J_meV": -0.47}]}, "structure": {"cell": {"a": 12.6, "b": 3.785, "c": 6.555, "beta": 99.97}, "sites": [["Mg", "2a", 0, 0, 0], ["Co", "2d", 0, 0.5, 0.5], ["Br", "4i", 0.1172, 0, 0.3779], ["Br", "4i", 0.3804, 0, 0.1318]], "relaxed_in": "r²SCAN+U+rVV10 (U = 2.3 eV on Co)", "starting_structure": "a calculated one from the Alexandria database"}, "ground_state": {"method": "r²SCAN+U+rVV10", "program": "dft", "energy_above_hull_meV_per_atom": 4, "magnetic_order": "antiferromagnetic"}, "notes_on_the_results": {"notes": ["They are fitted to E = −Σ J e·e over pairs of unit vectors, so a positive J favours parallel spins. There are 5 couplings, out to 7.6 Å, which take in those of longer bonds. Of the couplings, 2 are too small to tell from none, and taken as none. The fit misses the energies by 0.14 meV per spin, where those energies span 3.7 meV per spin. So large a misfit could hide weak couplings that matter, so the results are rough.", "All of one atom's couplings add up to: Co +2.57 meV. In such a sum each counts as positive where it favours this order. In the model, parallel spins lie 1.9 meV per spin above this order, with the structure held.", "Cooled in UppASD, the model ends in a spiral or canted state, 0.03 meV per spin below this order. That gain is only 2.4% of the cooled state's energy. In that state the Co–Co pairs at 7.57 Å that are parallel in this order have a mean cosine of +0.42, and the Co–Co pairs at 7.57 Å that are opposed in this order have a mean cosine of −0.84. That is so near to this order that it counts as the same.", "In one direction its order has next to no stiffness, since its layers or chains are hardly coupled or since couplings cancel, and a lone layer or chain of such spins never quite orders. So the Monte Carlo's figure is only an estimate: the temperature at which the order spreads across the finite sample that was simulated, or across one of its layers. Whether and where the real crystal orders would depend on its anisotropy and on quantum fluctuations, which are left out. Couplings that oppose this order cancel 30% of those that favour it. The Monte Carlo's figure is sensitive to errors in that share.", "Since this order isn't stable in the model, it has no magnons."]}, "run_times": {"this_property": ["r²SCAN+U+rVV10 single point, 6 runs (12 atoms, 36 k-points, spin-polarised): 18 to 27 s each on 4 vCPUs (Intel Xeon), summing to 2.2 min.", "r²SCAN+U+rVV10 single point, 10 runs (spin-polarised): from 5 s (12 atoms, 36 k-points) to 23 s (24 atoms, 18 k-points) on 16 vCPUs, summing to 2.2 min.", "UppASD, classical Heisenberg Monte Carlo temperature scan with the model's ground state (2 spins and 8 couplings per cell, supercells of some thousands of spins): 29 s on 16 vCPUs (AMD EPYC).", "Together these used 52 vCPU-minutes."]}}